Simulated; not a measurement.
{"formula": "KFe3(SO4)2(OH)6", "space_group": "R-3m", "property": "band gap", "method": {"name": "HSE06, without phonons or spin–orbit coupling", "program": "dft", "known_error": "In our tests on 44 magnetic insulators of 3d metals, HSE06 missed the measured gap, mostly an edge of absorption, by 0.7 eV on average, and was usually too wide."}, "notes": ["The least direct gap is taken within one spin.", "Excitations within a partly filled d shell can absorb light far below this gap.", "Coordinates of k are in the reciprocal axes of the conventional cell.", "The remaining notes are on the crystal's structure and ground state.", "r²SCAN+U can choose the wrong magnetic order, or give one to a crystal that really has none."], "caution": "The crystal's structure or ground state is in some doubt; see the notes after the results.", "values": {"band_gap_eV": 3.26, "gap_type": "between opposite spins", "valence_top_at": "zone-boundary point k = (0, 0.5, 1)", "conduction_bottom_at": "Γ", "least_direct_gap_eV": 3.49, "least_direct_gap_at": "zone-boundary point k = (0, 0.5, 1)", "sizes_of_the_largest_moments_within_atomic_spheres_μB": {"Fe": 4.09}}, "structure": {"cell": {"a": 7.335, "c": 17.155}, "sites": [["K", "3a", 0, 0, 0], ["Fe", "9d", 0.5, 0, 0.5], ["H", "18h", 0.1366, 0.8634, 0.5552], ["S", "6c", 0, 0, 0.3092], ["O", "6c", 0, 0, 0.3947], ["O", "18h", 0.1103, 0.8897, 0.7199], ["O", "18h", 0.1273, 0.8727, 0.1356]], "relaxed_in": "r²SCAN+U (U = 2.5 eV on Fe)", "starting_structure": "a calculated one from the Materials Project"}, "ground_state": {"method": "r²SCAN+U", "program": "dft", "energy_above_hull_meV_per_atom": 0, "band_gap_eV": 2.2, "magnetic_order": "ferrimagnetic", "kind_of_order_is_decided_in_this_method": false}, "notes_on_the_results": {"notes": ["The valence top is in the majority spin, and the conduction bottom in the other.", "The remaining notes are on the crystal's structure and ground state.", "Learned potentials relaxed some other structures of this formula and put them higher, and DFT didn't calculate them, so one may still be lower.", "The magnetic order is undecided, since the lowest states are too close to rank with confidence.", "The gap depends on the order: in r²SCAN+U and on the same k-points, another state, with opposed spins and no net moment, has a gap that is 0.34 eV wider.", "A non-collinear magnetic order, of which none was calculated, is likely to be lower.", "In its magnetic order, a distortion shifts atoms by up to 0.01 Å, which is averaged out in the structure that is given."]}, "run_times": {"this_property": ["HSE06 single point with band energies (26 atoms, 3×3×3 k-mesh, bands at 7 k-points, spin-polarised): 58 s on 16 vCPUs (AMD EPYC)."]}}